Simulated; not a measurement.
{"formula": "YSc2As3", "space_group": "Immm", "property": "plasma frequency and Fermi velocity", "method": {"name": "r²SCAN", "program": "The DFT code and BoltzTraP2 26.3.1", "known_error": "In our tests on 28 metals, its plasma frequencies missed the measured ones by 13% in the median and were mostly too high, most of all in the magnets Fe and FeSn, at 1.7 and 2.6 times the measured."}, "notes": ["BoltzTraP2 interpolated the bands from 249 irreducible k-points. The sums over the Fermi surface are at 300 K, without spin–orbit coupling. The plasma frequency is Drude's, unscreened. All electrons are taken to have one mean free path λ, which isn't calculated. Correlations that make electrons heavier are left out."], "values": {"plasma_frequency_eV": 2.28, "rms_fermi_velocity_1e5_m_per_s": 6.67, "resistivity_times_mean_free_path_1e-16_ohm_m2": 64.4, "lowest_plasma_frequency_eV": 2.25, "highest_plasma_frequency_eV": 2.31, "resistivity_times_mean_free_path_along_best_axis_1e-16_ohm_m2": 62.5, "resistivity_times_mean_free_path_along_worst_axis_1e-16_ohm_m2": 66.7}, "structure": {"cell": {"a": 3.954, "b": 5.619, "c": 11.859}, "sites": [["Y", "2a", 0, 0, 0], ["Sc", "4i", 0, 0, 0.3346], ["As", "2d", 0.5, 0, 0.5], ["As", "4j", 0.5, 0, 0.1749]], "relaxed_in": "r²SCAN", "starting_structure": "a calculated one from the Alexandria database"}, "ground_state": {"method": "r²SCAN", "program": "dft", "energy_above_hull_meV_per_atom": 26, "magnetic_order": "none"}, "notes_on_the_results": {"notes": ["The plasma frequency is 2.31 eV along a, 2.28 along b and 2.25 along c, with a root mean square of 2.28. On their own k-mesh, these sums have 0.098 states per eV and atom at the Fermi level.", "The resistivity times λ is 62.5 × 10⁻¹⁶ Ω m² along a, 64.2 along b and 66.7 along c, with a harmonic mean of 64.4."]}, "run_times": {"this_property": ["r²SCAN single point with band energies (6 atoms, 320 k-points, bands at 98 k-points): 12 s on 4 vCPUs (Intel Xeon).", "r²SCAN single point with band energies, 2 runs (6 atoms, 320 k-points): 8 s (bands at 249 k-points) and 11 s (bands at 320 k-points) on 16 vCPUs (AMD EPYC).", "BoltzTraP2, band interpolation and Boltzmann transport, 2 runs (6 atoms, 5 bands): 6 s (98 irreducible k-points) and 8 s (249 irreducible k-points) on 4 vCPUs (AMD EPYC).", "Together these used 6.8 vCPU-minutes."]}}